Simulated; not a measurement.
{"formula": "Ba3CaPdO6", "space_group": "R-3c", "property": "band gap under pressure", "method": {"name": "r²SCAN, from cells of slightly less and more volume with the shape and atoms relaxed, at 0 K", "program": "dft", "known_error": "In our tests of r²SCAN on nine mostly stiff crystals without moments, the gap's dE/d ln V was on average 1.0 eV from the measured one and its dE/dP 7 meV per GPa, though a soft crystal's error per GPa can be many times that."}, "notes": ["The remaining notes are on the crystal's structure and ground state.", "In our tests on compounds of Rh, Ir, Pd, Pt or Au with oxygen or a halogen, the gap in r²SCAN was typically 30 to 50% narrower than HSE06's, which may itself be too wide."], "caution": "Some of these results are doubtful; see the notes after them.", "values": {"gap_slope_with_pressure_meV_per_GPa": 8.1, "gap_slope_with_log_volume_eV": -0.82, "least_direct_gap_slope_with_log_volume_eV": -0.82, "hydrostatic_bulk_modulus_GPa": 102}, "structure": {"cell": {"a": 10.237, "c": 11.727}, "sites": [["Ba", "18e", 0.3635, 0, 0.25], ["Ca", "6a", 0, 0, 0.25], ["Pd", "6b", 0, 0, 0], ["O", "36f", 0.0181, 0.1684, 0.3935]], "relaxed_in": "r²SCAN", "starting_structure": "a guess, made by putting other elements into another crystal's structure, and relaxing or resizing it with learned potentials"}, "ground_state": {"method": "r²SCAN", "program": "dft", "energy_above_hull_meV_per_atom": 0, "band_gap_eV": 2.18, "magnetic_order": "none"}, "notes_on_the_results": {"notes": ["With 2% less and more volume (steps of 0.02 in ln V), and the shape and atoms relaxed, the pressure changes by +2.14 and −1.94 GPa, which is a bulk modulus of 102 GPa. Each 1% of volume changes a by 0.35% and c by 0.29%.", "The r²SCAN gap changes by +17 meV when squeezed and by −16 meV when stretched, so dE/d ln V is −0.82 eV and dE/dP is 8.1 meV per GPa.", "The gap stays direct, so the least direct gap has nearly the same slope.", "A slope of under 1 eV in the volume is within the method's error, so even its sign is unsure."]}, "run_times": {"this_property": ["r²SCAN relaxation in a fixed cell, 5 runs (22 atoms, 112 k-points): from 12 s (1 step) to 18 s (3 steps) on 16 vCPUs (AMD EPYC), summing to 71 s.", "r²SCAN single point with band energies, 2 runs (22 atoms, 32 k-points, bands at 24 k-points): 14 to 19 s each on 4 vCPUs (AMD EPYC).", "r²SCAN single point with band energies (22 atoms, 32 k-points, bands at 24 k-points): 8 s on 16 vCPUs (AMD EPYC).", "Together these used 23 vCPU-minutes."]}}